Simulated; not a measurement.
{"formula": "BaSb", "space_group": "P-62m", "property": "large polarons", "method": {"name": "r²SCAN+rVV10, by Fröhlich's model and Feynman's solution of it, from the band masses, the Born charges and the vibrations at Γ, with the response to a field in r²SCAN", "program": "dft", "known_error": "In our tests on six simple semiconductors and halides, the electrons' coupling lay within 20% of the value that follows from measurements in five (listed by Devreese, arXiv:cond-mat/0004497) and was half of it in CuCl (whose measured phonon we took from memory), and holes, edges of d or f bands and compounds of Pb, Bi or Po weren't tested."}, "notes": ["Spin–orbit coupling is left out. Where an edge is made of the levels of Sb, other than s levels, it can change that carrier's mass severalfold, and the other values change with the mass.", "Masses are in electron masses, at the polar phonons' energy from each band edge, and α is the Fröhlich coupling. The model leaves out short-range forces, which can trap a carrier whatever its α.", "The remaining notes are on the crystal's structure and ground state.", "With spin–orbit coupling a gap in r²SCAN+rVV10 is usually too narrow, so it needn't be nearer the real one than the gap without."], "caution": "Some of these results are doubtful; see the notes after them.", "structure": {"cell": {"a": 9.282, "c": 6.895}, "sites": [["Ba", "3f", 0.3137, 0, 0], ["Ba", "3g", 0.6482, 0, 0.5], ["Sb", "2e", 0, 0, 0.2925], ["Sb", "4h", "1/3", "2/3", 0.2125]], "relaxed_in": "r²SCAN+rVV10", "starting_structure": "a calculated one from the Open Quantum Materials Database"}, "values": {"electron_frohlich_coupling": 0.771, "electron_polaron_binding_meV": 12, "electron_polaron_mass_m_e": 0.25, "hole_frohlich_coupling": 1.02, "hole_polaron_binding_meV": 16, "hole_polaron_mass_m_e": 0.77, "mean_longitudinal_polar_phonon_meV": 16}, "ground_state": {"method": "r²SCAN+rVV10", "program": "dft", "energy_above_hull_meV_per_atom": 2, "magnetic_order": "none"}, "notes_on_the_results": {"notes": ["ε∞ is 8.31 and ε₀ is 12.5, and 1/ε∞ − 1/ε₀, as a mean over directions, is 0.0418. The longitudinal polar modes that screen most lie between 12 and 17 meV.", "Electrons, at A: the conductivity mass is 0.20, and α uses ⟨√m⟩² = 0.35. Summed over the polar modes, α is 0.77, and with a mean phonon of 16 meV the length √(ħ/2mω) is 26.2 Å. The polaron is bound by 12.4 meV, and its mass is 0.25. With the band's anisotropy, the coupling is taken to add to the polaron's mass as α = 1.17 would in a round band. By direction and band, the masses run from about 0.076 to 1.2 or more, so one mass stands for them only roughly.", "Holes, at Γ: the conductivity mass is 0.63, and α uses ⟨√m⟩² = 0.65, over 2 bands. Summed over the polar modes, α is 1.02, and with a mean phonon of 16 meV the length √(ħ/2mω) is 19.3 Å. The polaron is bound by 16.2 meV, and its mass is 0.77.", "With so narrow a calculated gap, ε∞ and a light band's mass can be far off, and the polarons' values with them.", "The remaining notes are on the crystal's structure and ground state.", "In r²SCAN+rVV10, a gap as narrow as this crystal's is often half the real one, or less."]}, "run_times": {"this_property": ["r²SCAN+rVV10 finite-difference Γ-point phonons with their ground state (12 atoms, 80 k-points): 84 s on 16 vCPUs (AMD EPYC).", "r²SCAN DFPT permittivity and Born charges with their ground state (12 atoms, 80 k-points, 112-point k-mesh for the density and further k-points of its own for the field's response): 2.2 min on 16 vCPUs (AMD EPYC).", "r²SCAN+rVV10 single point with band energies, 2 runs (12 atoms, 80 k-points, bands at 42 k-points): 16 to 17 s each on 16 vCPUs (AMD EPYC).", "Together these used 66 vCPU-minutes."]}}